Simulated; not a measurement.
{"formula": "CdO", "space_group": "Fm-3m", "property": "sound speeds, the Debye temperature, and rough estimates of the thermal conductivity", "method": {"name": "Christoffel's equation for sound, starting from the crystal as relaxed in LDA", "program": "dft", "run_in": "LDA", "by_quantity": ["Debye temperature, longitudinal speed of sound, transverse speed of sound: LDA, from the elastic constants"], "in_general": "The elastic constants, from strained cells in the ground state's own method, give the speeds and the Debye temperature. Cahill's model gives the conductivity of a glass, and Slack's formula a rough one for the crystal, with no scattering calculated and the anharmonicity guessed from Poisson's ratio. In our test on 51 measured crystals, with r²SCAN's elastic constants, Slack's was typically off by a factor of 2.6, either way. The ground state's own program gives the stresses. Our own scripts fit the elastic constants to them, and apply the published formulas."}, "values": {"longitudinal_sound_speed_of_a_polycrystal_in_km/s": 5.21, "shear_sound_speed_of_a_polycrystal_in_km/s": 2.46, "Debye_mean_of_the_sound_speeds_in_km/s": 2.77, "highest_sound_speed_in_any_direction_in_km/s": 5.3, "lowest_sound_speed_in_any_direction_in_km/s": 2.37, "acoustic_impedance_of_a_polycrystal_in_MRayl": 44.7, "Debye_temperature_from_the_elastic_constants_in_K": 356, "least_lattice_thermal_conductivity_at_300_K_by_Cahill's_model_in_W/(m_K)": 0.93, "lattice_thermal_conductivity_at_300_K_by_Slack's_formula_in_W/(m_K)": null}, "structure": {"cell": {"a": 4.634}, "sites": [["Cd", "4a", 0, 0, 0], ["O", "4b", 0.5, 0.5, 0.5]], "relaxed_in": "LDA", "starting_structure": "a measured one from the Crystallography Open Database"}, "notes_on_the_results": {"notes": ["Sound, from the elastic constants by the DFT code's LDA: in a polycrystal 5.21 km/s lengthwise and 2.46 in shear, from a bulk modulus of 163 GPa, a shear modulus of 52.1 GPa and a density of 8.57 g/cm³. Its acoustic impedance is 44.7 MRayl.", "The three waves' speeds in km/s are 5.30, 2.37 and 2.37 along a. Over all directions they range from 2.37 to 5.30.", "Debye temperature: 356 K, from a mean speed of 2.77 km/s, which is over the single crystal's directions and weights the slowest waves most.", "Cahill's model gives 0.93 W/(m K) at 300 K for the conductivity that its lattice would have as a glass, which is roughly the least that it could have.", "In LDA it is a metal, whose electrons carry and scatter heat, so Slack's estimate is left out."]}, "run_times": {"this_calculation": ["LDA relaxation in a fixed cell for the elastic constants, 2 runs (2 atoms, 25×25×25 k-mesh, 1 step): 4 s each on 16 vCPUs (Intel Xeon)."]}}